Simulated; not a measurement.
{"formula": "ScTi4Pt5", "space_group": "P4/mmm", "property": "plasma frequency and Fermi velocity", "method": {"name": "r²SCAN", "program": "The DFT code and BoltzTraP2 26.3.1", "known_error": "In our tests on 28 metals, its plasma frequencies missed the measured ones by 13% in the median and were mostly too high, most of all in the magnets Fe and FeSn, at 1.7 and 2.6 times the measured."}, "notes": ["BoltzTraP2 interpolated the bands from 867 irreducible k-points. The sums over the Fermi surface are at 300 K, without spin–orbit coupling. The plasma frequency is Drude's, unscreened. All electrons are taken to have one mean free path λ, which isn't calculated. Correlations that make electrons heavier are left out.", "These are the figures of the magnetic order that is given, and can change much with that order.", "The remaining notes are on the crystal's structure and ground state.", "r²SCAN can give a metal moments that are too large, or that the real one lacks, and can choose the wrong order."], "caution": "The crystal's structure or ground state is in some doubt; see the notes after the results.", "structure": {"cell": {"a": 2.854, "c": 19.312}, "sites": [["Sc", "1a", 0, 0, 0], ["Ti", "2g", 0, 0, 0.2021], ["Ti", "2g", 0, 0, 0.4008], ["Pt", "1d", 0.5, 0.5, 0.5], ["Pt", "2h", 0.5, 0.5, 0.1048], ["Pt", "2h", 0.5, 0.5, 0.3012]], "relaxed_in": "r²SCAN", "starting_structure": "a calculated one from the Alexandria database"}, "values": {"plasma_frequency_eV": 4.85, "rms_fermi_velocity_1e5_m_per_s": 4.83, "resistivity_times_mean_free_path_1e-16_ohm_m2": 10.6, "lowest_plasma_frequency_eV": 4.69, "highest_plasma_frequency_eV": 5.15, "resistivity_times_mean_free_path_along_best_axis_1e-16_ohm_m2": 10.3, "resistivity_times_mean_free_path_along_worst_axis_1e-16_ohm_m2": 10.8}, "ground_state": {"method": "r²SCAN", "program": "dft", "energy_above_hull_meV_per_atom": 64, "magnetic_order": "antiferromagnetic", "kind_of_order_is_decided_in_this_method": false}, "notes_on_the_results": {"notes": ["The plasma frequency is 4.69 eV in the ab plane and 5.15 along c, with a root mean square of 4.85. On their own k-mesh, these sums have 0.61 states per eV and atom at the Fermi level.", "The resistivity times λ is 10.8 × 10⁻¹⁶ Ω m² in the ab plane and 10.3 along c, with a harmonic mean of 10.6.", "The remaining notes are on the crystal's structure and ground state.", "The magnetic order is undecided, since the lowest states are too close to rank with confidence."]}, "run_times": {"this_property": ["r²SCAN single point with band energies, 8 runs (10 atoms, 576 k-points, spin-polarised): from 24 s (bands at 70 k-points) to 65 s (bands at 434 k-points) on 16 vCPUs (AMD EPYC), summing to 5.7 min.", "BoltzTraP2, band interpolation and Boltzmann transport, 4 runs (10 atoms): from 11 s (28 bands, 70 irreducible k-points) to 22 s (26 bands, 867 irreducible k-points) on 4 vCPUs (Intel Xeon), summing to 66 s.", "Together these used 96 vCPU-minutes."]}}